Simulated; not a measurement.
{"formula": "BeCdSi2P4", "space_group": "I-4", "property": "point defect", "of": {"defect": "Li on Be's site"}, "method": {"name": "r²SCAN supercell at one k-point, searched from several starting structures in PBEsol, corrected for its size, and set against HSE06's band edges", "program": "VASP 6.6.1, with our DFT code for the band edges and the permittivity, and pydefect 0.10.1 for the correction", "known_error": "Twenty-four acceptors' levels were 0.26 eV from measured ones on average, and mostly too deep; formation energies were 0.5 eV off for Schottky and Frenkel pairs, nearly all in halides, and a like calculation of neutral oxygen vacancies was 0.8 eV off."}, "notes": ["Charges from +1 to −1 were calculated, in a supercell of 48 atoms whose images lie 10.0 Å apart. There, at one mean-value k-point, away from Γ, VASP relaxed eight defect structures with PBEsol, and then, with r²SCAN, the best at each charge that the defect held. A relaxation stops, often at its first step in the second functional, once it is predicted to gain under 4 meV more in the first or 8 meV in the second, and that gain is counted. One that runs out of steps may have up to 50 meV left. The size correction (after Kumagai and Oba) uses a static permittivity of 11.1 to 11.3 by axis.", "Only the nearest neighbours are listed, so longer bonds may be left out.", "The remaining notes are on the crystal's structure and ground state.", "The gap in r²SCAN is typically 20 to 30% too narrow, by our tests."], "caution": "Some of these results are doubtful; see the notes after them.", "structure": {"cell": {"a": 5.376, "c": 10.466}, "sites": [["Be", "2a", 0, 0, 0], ["Cd", "2c", 0, 0.5, 0.25], ["Si", "2b", 0, 0, 0.5], ["Si", "2d", 0, 0.5, 0.75], ["P", "8g", 0.2257, 0.2668, 0.8856]], "relaxed_in": "r²SCAN", "starting_structure": "a calculated one from the Open Quantum Materials Database"}, "values": {"host_band_gap_eV": 2.06, "stable_charges": [0, -1], "transition_levels": [{"charges": "0/-1", "above_valence_band_eV": 0.05, "below_conduction_band_eV": 2.01, "kind": "shallow acceptor"}], "formation_energy_with_fermi_level_at_valence_band_top_eV": {"0": 1.12, "-1": 1.17}, "formation_energy_with_fermi_level_in_mid_gap_eV": 0.14, "growth_for_these_energies": {"favours_the_defect": "most", "chemical_potentials_from_elements_at_0_K_eV": {"Li": -1.27, "Be": -1.22}, "in_equilibrium_with": ["the phases into which the crystal would decompose, in its place", "solid BeSiP₂ from the Materials Project", "solid SiP from the Materials Project", "solid Li₂SiP₂ from OQMD", "solid Li₃Si₃P₇ from OQMD"]}}, "ground_state": {"method": "r²SCAN", "program": "our DFT code", "energy_above_hull_meV_per_atom": 48, "magnetic_order": "none"}, "notes_on_the_results": {"notes": ["Aligned by the mean electrostatic potential, HSE06's valence-band top lies 0.32 eV below r²SCAN's, and its conduction-band bottom 0.10 eV above r²SCAN's, whose gap is 1.64 eV with the supercell's settings. Unless it is said below, a deep level stays put while those edges move, so its depth changes by that edge's shift.", "The level (0/−1) is shallow: no deeper state of its hole was found by a search that began in PBEsol, and a hydrogen-like model with a calculated band mass of 0.47 free-electron masses binds it by roughly 0.051 eV.", "At a charge of −1, it has 4 P at 2.38 Å, where Be had 4 P at 2.23 Å.", "These energies put the crystal 48 meV per atom above its competing phases of other formulas, so it is taken as level with them, which narrows the chemical potentials' range or fixes them.", "With the Fermi level less than 0.89 eV below the conduction-band bottom its energy is below zero, so it would form until it had pushed the Fermi level back."]}, "run_times": {"this_property": ["Our DFT code, r²SCAN single point (8 atoms, 75 k-points): 6 s on 4 vCPUs (Intel Xeon Platinum 8488C).", "Our DFT code, HSE06 single point with band energies (8 atoms, 75 k-points, bands at 3 k-points): 46 s on 16 vCPUs (AMD EPYC).", "Our DFT code, r²SCAN single point with band energies (8 atoms, 128 k-points, bands at 4 k-points): 6 s on 4 vCPUs (AMD EPYC).", "Our DFT code, r²SCAN DFPT Γ-point phonons, permittivity and Born charges with their ground state (8 atoms, 5×5×5 k-mesh, further k-points of its own for the field's response): 25 s on 16 vCPUs (AMD EPYC).", "pydefect, finite-size charge corrections, 7 runs: 2 to 3 s each on 4 vCPUs (AMD EPYC), summing to 19 s.", "Its runs, timed or not, include those on the perfect crystal, and any on an element, but not those behind its hull of competing phases."]}}